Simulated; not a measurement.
{"formula": "LaMgSb2", "space_group": "P4/nmm", "property": "magnetic ground state among collinear orders", "method": {"name": "r²SCAN+rVV10", "program": "dft", "known_error": "On metals with no moment on V to Ni or in an f shell in our tests, it told rightly whether a magnet has a net moment or is an antiferromagnet in 4 of 7, gave moments to 7 of 18 that have no magnetic order, and made weak magnets' moments several times too large. Its competing phases and elements may have used any of our builds. Put on one zero, their energies agreed within 0.13 meV per atom in nine of ten, but about one magnetic run in fifty ended in another state."}, "notes": ["The moments are spins alone, and a site's is that within a sphere whose radius is about 0.4 of its atom's shortest bond.", "The values with spin–orbit coupling rest on a further run, with no atom moved and the spins started along c. All the others leave it out.", "The polarisation is averaged over about 0.1 eV.", "r²SCAN+rVV10 can give a metal moments that are too large, or that the real one lacks, and can choose the wrong order."], "caution": "Some of these results are doubtful; see the notes after them.", "structure": {"origin_choice": 2, "cell": {"a": 4.457, "c": 11.234}, "sites": [["La", "2c", 0.25, 0.25, 0.2827], ["Mg", "2a", 0.75, 0.25, 0], ["Sb", "2b", 0.75, 0.25, 0.5], ["Sb", "2c", 0.25, 0.25, 0.8323]], "relaxed_in": "r²SCAN+rVV10", "starting_structure": "a calculated one from the Alexandria database"}, "values": {"magnetic_order": "ferromagnetic", "kind_of_order_is_decided_in_this_method": false, "net_moment_μB_per_formula_unit": 0.4, "magnetisation_T": 0.041, "site_moments_μB": {"La": 0.1}, "spin_polarisation_at_fermi_level_percent": 37, "with_spin_orbit": {"net_spin_moment_μB_per_formula_unit": 0.37}, "without_it_on_the_same_k_points": {"net_spin_moment_μB_per_formula_unit": 0.37}, "list_of_orders": [{"order": "parallel spins", "energy_meV_per_magnetic_atom": 0}, {"order": "no moments", "energy_meV_per_magnetic_atom": 28}]}, "ground_state": {"method": "r²SCAN+rVV10", "program": "dft", "energy_above_hull_meV_per_atom": 62}, "notes_on_the_results": {"notes": ["A rougher run with slight opposed spins ended close enough in energy to parallel spins that those may not be the lowest, so the kind of order isn't decided.", "By their coarse meshes of k-points, the list's energies can be several meV off.", "This is the lowest state found from seven collinear starts. The list's distances and energies, per La, are from rougher runs with fewer k-points, on the structure relaxed from parallel spins. With the two compared states relaxed and with the full k-points, the best other state lies 14.4 meV per La higher. Most of the moment lies outside the spheres of the atoms that count as magnetic, so these energies aren't couplings between those atoms' spins. One rougher run, whose opposed spins are slight within the atomic spheres, ended 7.0 meV per La above parallel spins, and isn't counted among the other states. So parallel spins may lead by less or not at all."]}}